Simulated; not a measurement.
{"formula": "Sr2MnTiO5", "space_group": "Ima2", "property": "effective masses", "method": {"name": "r²SCAN+U without spin–orbit coupling or phonons, as the bare bands' conductivity masses, averaged over each edge's carriers at 300 K", "program": "The DFT code and BoltzTraP2 26.3.1"}, "notes": ["A carrier's mass is the harmonic mean over directions.", "The distance to the next band is the least at one k-point, among the states within 0.1 eV of the edge.", "The masses are averaged over magnetic domains.", "The moments are held in their order, which a real crystal may have lost at 300 K. Another order, even of nearly the same energy, can halve or double a heavy mass.", "Values are capped at 50 mₑ. A heavier mass is only rough, and the interpolation's noise can make it far too light.", "These masses can depend strongly on the U, and with the same U two codes differed by a quarter in one of our tests. Real carriers in such a crystal may hop as small polarons, which are left out.", "The remaining notes are on the crystal's structure and ground state.", "In our tests on oxides of divalent Mn or Ni, the gap in r²SCAN with a U was mostly too narrow, by up to 1.8 eV.", "r²SCAN+U can choose the wrong magnetic order, or give one to a crystal that really has none."], "caution": "Some of these results are doubtful; see the notes after them.", "structure": {"cell": {"a": 15.899, "b": 5.599, "c": 5.548}, "sites": [["Sr", "8c", 0.113, 0.0101, 0], ["Mn", "4b", 0.25, 0.5572, 0.028], ["Ti", "4a", 0, 0, 0.4986], ["O", "4b", 0.25, 0.6088, 0.3879], ["O", "8c", 0.0069, 0.7464, 0.2439], ["O", "8c", 0.1241, 0.0329, 0.4828]], "relaxed_in": "r²SCAN+U (U = 1.7 eV on Mn and 1.4 eV on Ti)", "starting_structure": "a calculated one from the Materials Project"}, "values": {"electron_mass_mₑ": 0.79, "electron_masses_by_direction_mₑ": {"along c": 0.52, "along b": 0.54, "along a": "over 50"}, "electron_density_of_states_mass_mₑ": 1.9, "effective_density_of_conduction_states_at_300_K_per_cm3": 6.3e+19, "distance_to_the_next_conduction_band_of_its_spin_eV": 0.76, "hole_mass_mₑ": 7.1, "hole_masses_by_direction_mₑ": {"along c": 2.9, "along a": 15, "along b": "over 50"}, "hole_density_of_states_mass_mₑ": 8.7, "effective_density_of_valence_states_at_300_K_per_cm3": 6.4e+20, "distance_to_the_next_valence_band_of_its_spin_eV": 0.05}, "ground_state": {"method": "r²SCAN+U", "program": "dft", "energy_above_hull_meV_per_atom": 42, "magnetic_order": "antiferromagnetic"}, "notes_on_the_results": {"notes": ["Electrons: 0.52 mₑ along c, 0.54 along b and 800 along a, with a harmonic mean of 0.79. Their density-of-states mass, with all bands and valleys, is 1.85 mₑ. At the edge's own wavevector, the next band of its spin lies 0.93 eV higher. Among the states within 0.1 eV of the edge, that vertical distance falls to about 0.76 eV.", "Holes: 2.92 mₑ along c, 14.7 along a and 69 along b, with a harmonic mean of 7.06. Their density-of-states mass, with all bands and valleys, is 8.67 mₑ. At the edge's own wavevector, the next band of its spin lies 0.12 eV lower. Among the states within 0.1 eV of the edge, that vertical distance falls to about 0.05 eV.", "The magnetic cell is twice as large as the crystal's primitive cell. That folds the bands, so the next band can be the same one, brought from another wavevector."], "on_the_method": {"known_error": "We have no test on magnets or on bands as narrow as its holes', whose masses depend strongly on the functional and the U, and whose real carriers often hop as small polarons."}}, "run_times": {"this_property": ["r²SCAN+U single point with band energies, 5 runs (36 atoms, 100 k-points, spin-polarised): from 1.8 min (bands at 36 k-points) to 6.3 min (bands at 320 k-points) on 16 vCPUs (AMD EPYC), summing to 24 min.", "BoltzTraP2, band interpolation and Boltzmann transport (36 atoms, 12 bands, 508 irreducible k-points): 5 s on 4 vCPUs (Intel Xeon).", "Together these used 6.4 vCPU-hours."]}}